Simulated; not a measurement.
{"formula": "Fr2HoAgBr6", "space_group": "Fm-3m", "property": "refractive index and optical absorption", "method": {"name": "r²SCAN+rVV10 by independent particles, moved to HSE06's gap, without excitons, local fields, phonons or spin–orbit coupling", "program": "our DFT code", "known_error": "We have no test with 4f electrons held in the core, and in our tests on 54 other crystals with direct gaps over 1.2 eV, it missed the refractive index measured below the gap by 3% on average."}, "notes": ["The 4f electrons of Ho are held in the core, so every transition from or to them is missing, and the real crystal can absorb light below these onsets.", "The onsets rest on HSE06's gap, which is too narrow in such halides, and leave out excitons, which lower a real edge and so take back part of that error. In our tests on five, that gap lay from 1.5 eV under the measured edge of absorption to 0.3 above it.", "Coordinates of k are in the reciprocal axes of the conventional cell.", "The remaining notes are on the crystal's structure and ground state.", "Nearly all the compounds of Fr from which the hull is built are copies of like elements' compounds, so a missing competing phase is likelier than usual.", "Ho is calculated as trivalent, with its 4f electrons held in the core, so their moment and levels are left out. Its PAW file is pslibrary's, regenerated with an added f projector that was set by agreement with VASP.", "r²SCAN+rVV10 puts Cu's and Ag's filled d levels too high, so such a compound's gap is typically 1 to 2 eV too narrow, and can close.", "The ground state's values with spin–orbit coupling are our DFT code's without it, plus the changes that VASP finds in r²SCAN, since our DFT code can't add it with our PAW files that hold 4f electrons in the core."], "caution": "Some of these results are doubtful; see the notes after them.", "values": {"refractive_index_at_long_wavelengths": 1.88, "electronic_permittivity": 3.52, "refractive_index_at_589_nm": 1.92, "abbe_number": 29, "onset_of_direct_absorption_at_1_per_μm_eV": 4.97, "onset_above_band_gap_eV": 0.49, "onset_of_direct_absorption_at_10_per_μm_eV": 5.07, "direct_absorption_at_589_nm_per_μm": 0, "efficiency_of_an_ideal_solar_cell_0.5_μm_thick_by_direct_absorption_percent": 0.0}, "structure": {"cell": {"a": 11.163}, "sites": [["Fr", "8c", 0.25, 0.25, 0.25], ["Ag", "4a", 0, 0, 0], ["Ho", "4b", 0.5, 0.5, 0.5], ["Br", "24e", 0.253, 0, 0]], "relaxed_in": "r²SCAN+rVV10", "starting_structure": "a guess, made by putting other elements into another crystal's structure, with its cell estimated from like compounds, by learned potentials and a fit to DFT's volumes"}, "ground_state": {"method": "r²SCAN+rVV10", "program": "our DFT code", "energy_above_hull_meV_per_atom": 0, "magnetic_order_without_4f_moments": "none"}, "notes_on_the_results": {"notes": ["Every transition is moved up by 0.68 eV, which makes the least direct gap 4.97 eV, as in HSE06. The band gap in HSE06 is 4.49 eV, and without phonons nothing is absorbed between the two.", "The transition across r²SCAN+rVV10's least direct gap, at a point near k = (0.11, 0, 0), is weak: its Kane energy 2|p|²/m is 0.76 eV, as a mean over polarisations. The first transition at that point whose mean Kane energy is 1 eV or more lies 0.37 eV higher. But absorption is strong just above that gap, so the transition across the least direct gap doesn't describe the edge.", "Up to 12 eV, the mean ε₂, smoothed by 0.1 eV, has peaks of 2.2 at 5.3 eV, 6.2 at 6.3 eV and 4.6 at 8.0 eV.", "Spin–orbit coupling, which is left out, narrows the least direct gap by an estimated 0.08 eV, and may move the onsets by as much."]}, "run_times": {"this_property": ["Our DFT code, HSE06 single point with band energies (10 atoms, 16 k-points, bands at 3 k-points): 83 s on 16 vCPUs (Intel Xeon).", "Our DFT code, r²SCAN+rVV10 single point with independent-particle optics, 2 runs (10 atoms, 4×4×4 k-mesh): 34 s (1 k-point for the optics, 34 empty bands) and 3.0 min (65 empty bands, k·p interpolation between the k-points) on 4 vCPUs (Intel Xeon).", "Together these used 36 vCPU-minutes."]}}